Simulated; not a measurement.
{"material": "amorphous Al₅₁Si₂₉Ca₂₀ oxide", "nominal_atomic_percent": {"Al": 20.04, "Ca": 7.86, "O": 60.71, "Si": 11.39}, "how_its_cells_were_made": "The learned potential PET-MAD-S 1.6 cooled 6 melts of about 100 atoms (starting temperature 3600 to 4200 K) at 79 to 92 K/ps, with its pressure corrected to DFT's, to 45% of their starting temperature, and then to 300 K in a few ps. VASP, in r²SCAN+rVV10 without spin, then relaxed each glass's atoms and volume at 0 K. Springs kept the hot anions from pairing. So fast a quench leaves more disorder than a real glass has, and the composition may really crystallise or unmix.", "cell": "Number 3 of 6. One cell's values scatter about the glass's.", "atoms_in_the_cell": {"Al": 20, "Ca": 8, "O": 60, "Si": 11}, "structure": {"method": "A learned potential's quench, last relaxed in r²SCAN+rVV10 by our DFT code.", "cubic_cell_side_angstrom": 10.671, "positions_angstrom": {"Al": [[5.13, 7.65, 10.38], [5.88, 0.65, 4.03], [7.6, 5.51, 2.56], [4.55, 2.74, 2.25], [4.69, 4.31, 10.66], [8.51, 7.03, 10.54], [6.11, 1.18, 10.61], [8.7, 4.48, 5.09], [3.22, 8.92, 5.38], [4.46, 5.96, 6.4], [7.86, 3.55, 0.41], [6.73, 5.8, 9.05], [8.99, 10.23, 4.74], [4.91, 8.92, 7.49], [9.81, 5.48, 7.96], [3.62, 2.78, 5.01], [1.68, 4.31, 1.15], [6.58, 2.36, 6.19], [9.1, 0.76, 10.03], [7.82, 2.21, 3.24]], "Ca": [[7.2, 7.34, 5.89], [2.69, 10.08, 9.89], [9.99, 7.49, 3.3], [0.72, 1.75, 4.38], [9.65, 2.31, 6.98], [3.13, 6.76, 1.93], [10.51, 9.37, 7.22], [2.6, 6.02, 9.07]], "O": [[3.62, 6.23, 3.99], [5.78, 5.6, 5.23], [3.49, 10.35, 1.47], [2.69, 9.78, 3.97], [5.27, 9.82, 3.41], [1.04, 7.83, 1.87], [8.35, 5.88, 4.14], [4.53, 7.87, 6.07], [10.09, 1.91, 9.15], [3.4, 1.62, 3.17], [7.63, 1.16, 6.96], [2.47, 1.52, 5.78], [9.41, 4.04, 10.56], [7.67, 3.06, 4.91], [8.5, 6.05, 8.97], [4.34, 6.1, 10.54], [2.7, 6.11, 6.84], [6.02, 3.14, 7.66], [3.71, 1.71, 8.05], [6.1, 1.85, 2.75], [4.63, 3.74, 3.77], [9.73, 9.78, 3.15], [1.35, 5.82, 0.25], [6.06, 10.41, 0.89], [5.19, 1.64, 5.34], [3.91, 4.06, 9.09], [10.13, 0.51, 5.72], [6.81, 7.33, 10.08], [7.78, 1.8, 0.02], [10.28, 3.76, 4.71], [7.83, 3.77, 2.18], [6.6, 9.34, 7.23], [5.87, 5.69, 2.56], [10.06, 7.74, 10.33], [3.95, 3.91, 6.44], [3.45, 4.13, 1.41], [5.63, 6.21, 7.78], [1.18, 3.02, 0.12], [1.14, 0.56, 2.41], [0.79, 6.08, 4.88], [4.8, 8.18, 1.35], [8.49, 6.57, 1.54], [4.42, 8.67, 9.13], [0.18, 6.78, 7.37], [1.64, 8.34, 5.92], [8.6, 10.3, 8.78], [6.04, 0.51, 9.0], [8.82, 4.67, 6.79], [9.48, 1.65, 2.72], [8.96, 8.64, 5.48], [5.07, 2.51, 0.5], [7.6, 0.52, 4.25], [6.54, 4.51, 10.3], [0.85, 4.82, 2.6], [2.11, 3.63, 4.54], [1.92, 8.08, 10.01], [3.78, 10.1, 6.68], [9.99, 10.67, 0.6], [1.63, 0.07, 7.97], [0.3, 4.26, 8.5]], "Si": [[10.18, 0.29, 2.15], [10.63, 3.32, 9.8], [7.19, 10.65, 8.0], [1.37, 6.78, 6.25], [0.82, 7.43, 0.32], [0.93, 4.6, 4.18], [2.82, 0.72, 7.12], [2.68, 0.19, 2.8], [5.02, 9.69, 1.82], [4.96, 5.35, 3.85], [4.41, 3.19, 7.84]]}}, "density": {"method": "The volume that VASP's r²SCAN+rVV10 gave after the learned potential's quench.", "known_error": "It was 4% from the measured density (root mean square) in 45 oxide glasses and dense films.", "g_per_cm3": 2.91}, "thermal_conductivity": {"method": "Calculated by the harmonic theory of Allen and Feldman, in r²SCAN+rVV10 without spin, by our plane-wave PAW DFT code. That relaxed the cell's atoms again at its volume, to 0.003 eV/Å, and found its force constants by perturbation theory, at 500 eV and Γ. They were interpolated to 4×4×4 wavevectors, with the long-ranged forces of the Born charges. A mode's diffusivity sums its couplings to the others by the heat flux, and we gave that sum's delta function a Gaussian's standard deviation of 1.4 meV, which is four spacings of the lower half of the modes. The modes have Bose–Einstein statistics, and the structure is frozen at every temperature. Anharmonicity, the long free paths of sound waves, any electrons' heat and a film's interfaces are left out.", "known_error": "It usually reads low, and it failed its check on films. For about 55 bulk oxide glasses at room temperature, it gave a median 0.8 of the measured value, and 0.65 to 1.1 for eight in ten. About a quarter of those were measured as diffusivities, which we multiplied by our own heat capacities. For 19 oxide and nitride films the median was 0.8 too, but that range was 0.5 to 1.6, and it predicted the changes between one laboratory's films no better than assuming none. In–Zn and In–Ga–Zn oxides read 0.45 to 0.75, and no oxide of Hf or Zr could be checked. Other temperatures are nearly unchecked, and the cold values can be much lower still, as Si₃N₄'s was at 100 K.", "cautions": ["Some of these results are doubtful; see the notes after them."], "at_300_k_w_per_m_k": 1.05, "along_x_y_and_z_at_300_k_w_per_m_k": [1.09, 0.894, 1.17], "by_temperature_w_per_m_k": {"100 K": 0.482, "150 K": 0.703, "200 K": 0.86, "250 K": 0.97, "300 K": 1.05, "400 K": 1.15, "500 K": 1.21, "600 K": 1.25}, "notes_on_the_results": {"cautions": ["In this cell, some interpolated modes away from Γ are imaginary, and are left out."]}}, "dielectric_response": {"method": "Perturbation theory in r²SCAN+rVV10 by our DFT code, on a shifted 2×2×2 mesh, with the ions' part from the harmonic modes at Γ. One soft mode can dominate that part in a cell.", "known_error": "These weren't themselves checked against measurements. In 356 oxide cells both constants were a median 2% above those of a method in VASP, whose static constant erred by about 25% against measured oxides. That one was 1.6 to 1.8 times too high for five of nine films with much La or Zr, and only 0.4 to 0.6 of the four highest measured constants, those of Nb₂O₅, SrTa₂O₆, LaLuO₃ and a bismuth borate.", "electronic_dielectric_constant": 2.69, "static_dielectric_constant": 9.41, "mean_born_charges_e": {"Al": 2.71, "Ca": 2.38, "O": -1.78, "Si": 3.07}}, "run_times": ["r²SCAN+rVV10 relaxation, perturbation theory with a field and Allen–Feldman sums in our DFT code (99 atoms): 407 s on 16 vCPUs (AMD EPYC)."]}